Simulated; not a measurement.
{"formula": "Bi2O3", "space_group": "P2_1/c", "property": "Seebeck coefficient against doping and temperature", "of": {"carriers": "electrons"}, "method": {"name": "Boltzmann equation at a constant relaxation time, on HSE06's bands with spin–orbit coupling, as our own script fitted them to its levels and r²SCAN's", "program": "The DFT code and BoltzTraP2 26.3.1", "known_error": "In our only tests with gaps over 1 eV in r²SCAN, on three oxides and TiCoSb, whose gaps reach 2.2 eV, it fell short of all 14 measured coefficients, typically by a third. Our checks add no k-points between the lines that a note describes, so a value can occasionally be off by several times what they show, above all where many bands cross near an edge, as in a supercell."}, "notes": ["Each mass is that of one parabolic band with as many electrons and the same conductivity or Seebeck coefficient.", "The values without an axis are for grains of all orientations side by side. In so low a symmetry the axes are the conductivity's principal ones, which are found anew at each doping and temperature.", "While one sign of carrier conducts, the coefficient depends on how the relaxation time changes with energy, and not on its length. The second set of values has scattering in proportion to the density of states, which in doped crystals missed measurements by more, nearly always falling short, and sometimes had the wrong sign.", "The highest power factor is sought among the dopings of 10¹⁷ to 10²¹ per cm³ that give the coefficient the carriers' own sign, and leave the Fermi level within 0.5 eV of the gap.", "Doping only moves the Fermi level in the static crystal's bands, which is crude at 10²¹ per cm³. Phonon drag and polarons are left out, and whether the crystal can be so doped or so heated isn't calculated.", "The remaining notes are on the crystal's structure and ground state.", "With spin–orbit coupling a gap in r²SCAN is usually too narrow, so it needn't be nearer the real one than the gap without."], "structure": {"cell": {"a": 5.869, "b": 8.224, "c": 7.514, "beta": 112.92}, "sites": [["Bi", "4e", 0.0239, 0.1822, 0.3624], ["Bi", "4e", 0.4588, 0.5418, 0.723], ["O", "4e", 0.2321, 0.5287, 0.991], ["O", "4e", 0.265, 0.5478, 0.373], ["O", "4e", 0.2771, 0.1964, 0.2086]], "relaxed_in": "r²SCAN", "starting_structure": "a measured one from the Crystallography Open Database"}, "values": {"net_doping_per_cm3": [1e+18, 1e+19, 1e+20, 1e+21], "seebeck_coefficient_microvolt_per_K": {"300 K": [-523, -328, -162, -59], "600 K": [-647, -449, -260, -100], "900 K": [-705, -507, -312, -130]}, "seebeck_coefficient_with_scattering_by_density_of_states_microvolt_per_K": {"300 K": [-448, -252, -77, -20], "600 K": [-551, -354, -166, -41], "900 K": [-620, -422, -229, -72]}, "seebeck_coefficient_by_axis_microvolt_per_K": {"best conducting": {"300 K": [-520, -325, -158, -56], "600 K": [-640, -443, -254, -93], "900 K": [-696, -498, -303, -120]}, "second": {"300 K": [-518, -323, -154, -77], "600 K": [-632, -435, -245, -121], "900 K": [-693, -495, -300, -149]}, "third": {"300 K": [-539, -345, -185, -45], "600 K": [-679, -481, -291, -86], "900 K": [-732, -534, -338, -125]}}, "conductivity_over_relaxation_time_1e18_per_ohm_m_s": {"300 K": [0.042, 0.41, 3.9, 26], "600 K": [0.032, 0.32, 3.0, 23], "900 K": [0.025, 0.25, 2.4, 19]}, "conductivity_over_relaxation_time_by_axis_1e18_per_ohm_m_s": {"best conducting": {"300 K": [0.059, 0.58, 5.3, 34], "600 K": [0.043, 0.43, 4.1, 29], "900 K": [0.032, 0.32, 3.1, 24]}, "second": {"300 K": [0.043, 0.42, 3.9, 23], "600 K": [0.03, 0.3, 2.8, 20], "900 K": [0.022, 0.22, 2.1, 18]}, "third": {"300 K": [0.024, 0.24, 2.3, 22], "600 K": [0.023, 0.22, 2.2, 18], "900 K": [0.02, 0.2, 2.0, 16]}}, "fermi_level_above_the_conduction_band_bottom_eV": {"300 K": [-0.09, -0.03, 0.05, 0.19], "600 K": [-0.25, -0.13, 0.0, 0.17], "900 K": [-0.45, -0.27, -0.08, 0.14]}, "conductivity_mass_in_electron_masses": {"300 K": [0.68, 0.68, 0.73, 1.1], "600 K": [0.88, 0.89, 0.93, 1.3], "900 K": [1.1, 1.1, 1.2, 1.5]}, "seebeck_mass_in_electron_masses": {"300 K": [1.3, 1.3, 1.5, 2.0], "600 K": [1.6, 1.6, 1.7, 1.8], "900 K": [1.7, 1.7, 1.7, 1.7]}, "highest_power_factor_over_relaxation_time_1e10_W_per_m_K2_s": {"300 K": 12, "600 K": 28, "900 K": 36}, "doping_at_that_power_factor_per_cm3": {"300 K": 4e+20, "600 K": 4e+20, "900 K": 5e+20}, "seebeck_coefficient_at_that_power_factor_microvolt_per_K": {"300 K": -100, "600 K": -158, "900 K": -177}, "gap_of_these_bands_eV": 3.08}, "ground_state": {"method": "r²SCAN", "program": "dft", "energy_above_hull_meV_per_atom": 0, "magnetic_order": "none"}, "notes_on_the_results": {"notes": ["The bands are r²SCAN's, corrected by a fit to HSE06's own levels at 37 k-points. Near the edges the fit misses a point that is left out of it by about 5 meV, on average.", "The bands have a gap of 3.08 eV, against a gap of 2.49 eV in r²SCAN with spin–orbit coupling.", "Within 0.3 eV of their bottom, the conduction bands have minima at a point near k = (0.29, 0, 0.23) (2 valleys), at a point near k = (0.21, 0, −0.29) (2 valleys, 0.07 eV higher), at Γ (one valley, 0.13 eV higher) and at a point near k = (0.07, 0, −0.07) (2 valleys, 0.24 eV higher). Here k is in the reciprocal axes of the conventional cell. Valleys with a barrier of under 15 meV between them count as one. Where two bands cross, the interpolation can make the crossing look like a valley.", "The sums count the calculated bands' states within 1.2 eV of the band edges, with BoltzTraP2's limit on the Fermi function's argument (fd._FD_XMAX) set to 60. For the second set, our script finds the mean squared velocity at each energy in bins of 0.005 meV, on up to eight randomly shifted k-meshes.", "BoltzTraP2 interpolated the bands from 757 k-points that symmetry leaves distinct, and misses further points near the edges by about 2 meV. The crystal's lattice planes lie up to 8.2 Å apart, so each k-point near a band edge was put on a line of 16 across the zone, at right angles to those planes. As a check, the sums were repeated with lines of half as many, and with a Fourier series that is smoother from one line to the next, each time with other random shifts. That changes the given tables of Seebeck coefficients and conductivities by 1% or less, with a coefficient's size taken as at least 86 μV/K and at most 500.", "The remaining notes are on the crystal's structure and ground state.", "Without spin–orbit coupling, a wide gap in r²SCAN of an oxide of Bi is typically within about 10% of the measured edge of absorption."]}, "run_times": {"this_property": ["r²SCAN+SOC single point with band energies, 15 runs (20 atoms, 36 k-points): from 21 s (bands at 7 k-points) to 3.1 min (bands at 74 k-points) on 16 vCPUs, summing to 19 min.", "Gaussian-process model of a hybrid's correction to the bands, 3 runs: 2 to 3 s each on 4 vCPUs (AMD EPYC), summing to 8 s.", "HSE06+SOC single point with band energies, 3 runs (20 atoms, 12 k-points, light settings): from 1.7 min (bands at 9 k-points) to 2.3 min (bands at 12 k-points) on 32 vCPUs (AMD EPYC), summing to 5.8 min.", "BoltzTraP2, band interpolation and Boltzmann transport, 3 runs (20 atoms, 12 bands): from 17 s (509 irreducible k-points) to 21 s (757 irreducible k-points) on 4 vCPUs (AMD EPYC), summing to 57 s.", "BoltzTraP2, band interpolation and search for valleys (20 atoms, 12 bands, 318 irreducible k-points): 4 s on 4 vCPUs (AMD EPYC).", "Together these used 8.1 vCPU-hours."]}}